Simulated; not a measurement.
{"formula": "CaPtSi", "space_group": "P2_13", "property": "orbital make-up of the electronic states", "method": {"name": "r²SCAN, with Löwdin's projections of the states", "program": "our DFT code", "known_error": "In our tests on 61 crystals, our DFT code and VASP agreed within 0.05 eV on a centre and 1 point on a share nine times in ten, but another choice of orbitals often changes a share by 10 to 60% of itself, and typically moves a centre by 0.1 eV, or by 0.3 for an early metal's d and 0.7 for a metal's p."}, "notes": ["Our DFT code projects the states on free atoms' orbitals, made orthogonal by Löwdin's method, and our own script averages over energy, so counts and shares are approximate.", "A shell's centre is the mean energy of the middle 80% of its filled states, over all its element's atoms, and its marks are the means around their 10% and 90% points. Its count includes its share of the bonds, so a formally empty shell has one too.", "Energies are from the Fermi level, and states are counted down to −12 eV, or −17 for Si 3p. A shell may have gaps between its marks, so its centre is a mean and needn't be a level. Weight in a distant band can pull a mark far out, and the centre too.", "Densities of states are of both spins, and are converged to about 5%, except beside narrow peaks and in dips. Those at the Fermi level are averaged over about 0.1 eV, so beside a steep edge they take in its tail.", "The rest of the states lies in shells that aren't named, such as most elements' outer s, or in no orbital, as between the atoms. Most metals' empty p shells aren't projected on, so their neighbours' counts and shares take in part of that weight.", "The empty d shell of Ca is projected on for the shares, and not for the counts.", "The d shell of Ca is wide enough to take in part of the neighbours' states, so its weight at the Fermi level can be too high.", "These states are calculated without spin–orbit coupling, which would split Pt 5d."], "caution": "The crystal's structure or ground state is in some doubt; see the notes after the results.", "values": {"filled_shells": {"Pt 5d": {"electrons_per_atom": 9.1, "centre_eV": -4.08, "lower_mark_eV": -5.7, "upper_mark_eV": -2.5}, "Si 3p": {"electrons_per_atom": 3.3, "centre_eV": -3.29, "lower_mark_eV": -5.7, "upper_mark_eV": -0.7}}, "states_at_the_fermi_level_per_eV_per_atom": 0.18, "mean_states_per_eV_per_atom_in_ranges_from_the_fermi_level": {"−1.5 to 0 eV": 0.43, "−0.3 to 0 eV": 0.2, "0 to 0.3 eV": 0.18, "0 to 1.5 eV": 0.36}, "shares_at_the_fermi_level_percent": {"Si 3p": 42, "Ca 3d": 27, "Pt 5d": 16, "the rest": 15}, "states_at_the_fermi_level_per_eV_per_atom_of_its_element": {"Ca 3d": 0.14, "Pt 5d": 0.084, "Si 3p": 0.22}}, "structure": {"cell": {"a": 6.344}, "sites": [["Ca", "4a", 0.1239, 0.1239, 0.1239], ["Pt", "4a", 0.8295, 0.8295, 0.8295], ["Si", "4a", 0.4172, 0.4172, 0.4172]], "relaxed_in": "r²SCAN", "starting_structure": "a calculated one from the Materials Project"}, "ground_state": {"method": "r²SCAN", "program": "our DFT code", "energy_above_hull_meV_per_atom": 0, "magnetic_order": "none"}, "notes_on_the_results": {"notes": ["Within 1.5 eV of the Fermi level the density of states, per eV and atom and averaged over about 0.1 eV, is highest (0.84) at +0.60 eV. It stays above half of that from +0.43 to +0.72 eV. Within 1.5 eV of the Fermi level it is lowest (0.17) at +0.10 eV.", "The remaining notes are on the crystal's structure and ground state.", "Only estimates put some other structures of this formula higher, so one may still be lower. They rest partly on a stored DFT result in our DFT code's r²SCAN+rVV10, shifted by a fit to the scale of our DFT code's r²SCAN, and partly on a structure that a learned potential relaxed, and DFT didn't."]}, "run_times": {"this_property": ["Our DFT code, r²SCAN single point with density of states, 2 runs (12 atoms, 6×6×6 k-mesh, 11×11×11 k-mesh for the density of states): 13 to 18 s each on 16 vCPUs.", "Of these, the runs added for the analysis of the shells used 3.5 vCPU-minutes.", "Of these, the runs added for the analysis of the Fermi level used 4.8 vCPU-minutes."]}}